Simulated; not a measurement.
{"formula": "Sb4O6I", "space_group": "C2/m", "property": "electric field gradients and quadrupole couplings", "method": {"name": "r²SCAN+rVV10", "program": "dft", "known_error": "In our tests on 74 crystals, 83 quadrupole couplings of various elements lay typically 10% from the measured ones, and within 25% four times in five, though small ones can be far off."}, "notes": ["The gradients are for atoms at rest. Vzz is the tensor's principal value of largest size. A coupling is the size of eQVzz/h, for the isotope's tabulated quadrupole moment Q (Stone, IAEA, INDC(NDS)-0833, 2021). A site's number counts its element's sites in the structure's order.", "Spin–orbit coupling is left out, which can move the gradients at and beside Sb and I. In our tests it moved some heavy elements' by next to nothing, and Bi's in Bi₂Se₃ by over half."], "caution": "Some of these results are doubtful; see the notes after them.", "values": {"sites": {"Sb1": {"Vzz_1e21_V_per_m2": -34.2, "asymmetry": 0.12, "isotope": "121Sb", "quadrupole_coupling_size_MHz": 449, "highest_NQR_line_MHz": 134}, "Sb2": {"Vzz_1e21_V_per_m2": -21.7, "asymmetry": 0.72, "isotope": "121Sb", "quadrupole_coupling_size_MHz": 285, "highest_NQR_line_MHz": 78.9}, "Sb3": {"Vzz_1e21_V_per_m2": -37.0, "asymmetry": 0.15, "isotope": "121Sb", "quadrupole_coupling_size_MHz": 485, "highest_NQR_line_MHz": 145}, "Sb4": {"Vzz_1e21_V_per_m2": -31.2, "asymmetry": 0.4, "isotope": "121Sb", "quadrupole_coupling_size_MHz": 410, "highest_NQR_line_MHz": 119}, "O1": {"Vzz_1e21_V_per_m2": -7.87, "asymmetry": 0.29, "isotope": "17O", "quadrupole_coupling_size_MHz": 4.87, "highest_NQR_line_MHz": 1.44}, "O2": {"Vzz_1e21_V_per_m2": 10.7, "asymmetry": 0.82, "isotope": "17O", "quadrupole_coupling_size_MHz": 6.61, "highest_NQR_line_MHz": 1.8}, "O3": {"Vzz_1e21_V_per_m2": -7.79, "asymmetry": 0.41, "isotope": "17O", "quadrupole_coupling_size_MHz": 4.82, "highest_NQR_line_MHz": 1.4}, "O4": {"Vzz_1e21_V_per_m2": -8.52, "asymmetry": 0.28, "isotope": "17O", "quadrupole_coupling_size_MHz": 5.28, "highest_NQR_line_MHz": 1.56}, "O5": {"Vzz_1e21_V_per_m2": 9.09, "asymmetry": 0.99, "isotope": "17O", "quadrupole_coupling_size_MHz": 5.63, "highest_NQR_line_MHz": 1.49}, "O6": {"Vzz_1e21_V_per_m2": -7.52, "asymmetry": 0.29, "isotope": "17O", "quadrupole_coupling_size_MHz": 4.65, "highest_NQR_line_MHz": 1.37}, "I": {"Vzz_1e21_V_per_m2": 47.0, "asymmetry": 0.14, "Vzz_axis": "along a", "isotope": "127I", "quadrupole_coupling_size_MHz": 783, "highest_NQR_line_MHz": 234}}}, "structure": {"cell": {"a": 18.784, "b": 4.077, "c": 11.167, "beta": 109.09}, "sites": [["Sb", "4i", 0.0105, 0, 0.2333], ["Sb", "4i", 0.1892, 0, 0.8225], ["Sb", "4i", 0.2321, 0, 0.3409], ["Sb", "4i", 0.418, 0, 0.5164], ["O", "4i", 0.0737, 0, 0.4185], ["O", "4i", 0.083, 0, 0.7208], ["O", "4i", 0.2289, 0, 0.6773], ["O", "4i", 0.2974, 0, 0.2215], ["O", "4i", 0.3109, 0, 0.5091], ["O", "4i", 0.4681, 0, 0.7067], ["I", "4i", 0.3669, 0, 0.977]], "relaxed_in": "r²SCAN+rVV10", "starting_structure": "a calculated one from the Materials Project"}, "ground_state": {"method": "r²SCAN+rVV10", "program": "dft", "energy_above_hull_meV_per_atom": 97, "magnetic_order": "none"}, "notes_on_the_results": {"notes": ["By Löwdin's projections, I's p orbital along the axis of Vzz holds 1.57 electrons, and the two across it 1.84 each on average. These counts move charge from anions to cations, so they compare only between sites with like neighbours, and to about 0.03 electron. In our tests such counts followed large changes of a gradient, but not always those of about 10%.", "At Sb1, Sb2, Sb3, Sb4, O1, O2, O3, O4, O5 and O6, a coarser mesh of k-points may change the gradient by up to a quarter, or by 0.04 × 10²¹ V/m² where it is small.", "Where the asymmetry is near 1, Vzz's sign and axis say little.", "The remaining notes are on the crystal's structure and ground state.", "The crystal's relaxation moved far from the starting structure.", "The ground state's Fermi level lies about 0.3 eV below a gap of about 2.9 eV, with 2 holes between them for every 22 atoms."]}, "run_times": {"this_property": ["r²SCAN+rVV10 single point with electric field gradients, 2 runs (22 atoms): 33 s (240 k-points) and 57 s (480 k-points) on 16 vCPUs (AMD EPYC).", "r²SCAN+rVV10 single point (22 atoms, 240 k-points): 47 s on 16 vCPUs (AMD EPYC).", "Together these used 37 vCPU-minutes."]}}